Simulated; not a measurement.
{"formula": "C13H19Cl2NO", "space_group": "P-1", "property": "relaxed structure and formation energy", "method": {"name": "r²SCAN+rVV10", "program": "dft", "known_error": "On molecular and organic crystals with hydrogen in our tests, none with a Hubbard U, it put 14 formation energies 0.1 eV per atom below their measured enthalpies, and made volumes 5% too small, on average. Its competing phases and elements may have used any of our builds. Put on one zero, their energies agreed within 0.13 meV per atom in nine of ten, but about one magnetic run in fifty ended in another state."}, "notes": ["The hull is built from a list of measured and predicted phases of these elements, in the same method. Most of those were relaxed by a learned potential and then loosely by DFT, which in a few left the potential's cell as it was.", "The formation energy leaves out zero-point energy, which matters with so much hydrogen, and in our tests those of compounds rich in N–H bonds lay 0.06 to 0.19 eV per atom below their measured enthalpies.", "The cohesive energy is relative to free atoms, and not to free molecules.", "An organic compound can lie far above the hull and still keep, since its bonds change only over high barriers.", "The groups are judged by their atoms' distances, and leave out bonds to metals.", "A label such as C1 counts that element's sites, in the structure's order.", "The formation energy is relative to graphite, H₂ molecules, O₂ molecules, N₂ molecules and Cl₂ molecules.", "Our list of phases has no other structure of this formula, so none was compared.", "In a crystal of molecules, the gap in r²SCAN+rVV10 was typically 35 to 45% narrower than by G₀W₀ in our tests."], "structure": {"cell": {"a": 7.624, "b": 7.918, "c": 11.505, "alpha": 81.37, "beta": 77.85, "gamma": 89.48}, "sites": [["C", "2i", 0.0229, 0.0231, 0.2491], ["C", "2i", 0.0827, 0.1995, 0.5377], ["C", "2i", 0.0963, 0.8072, 0.4012], ["C", "2i", 0.1368, 0.3858, 0.8137], ["C", "2i", 0.1482, 0.92, 0.2949], ["C", "2i", 0.1565, 0.9856, 0.6899], ["C", "2i", 0.2098, 0.0974, 0.5814], ["C", "2i", 0.2347, 0.7483, 0.85], ["C", "2i", 0.2536, 0.832, 0.9586], ["C", "2i", 0.2947, 0.8802, 0.7371], ["C", "2i", 0.3218, 0.469, 0.7639], ["C", "2i", 0.3372, 0.5566, 0.6351], ["C", "2i", 0.468, 0.3375, 0.7717], ["H", "2i", 0.0283, 0.4755, 0.8087], ["H", "2i", 0.0695, 0.1123, 0.1676], ["H", "2i", 0.1198, 0.2869, 0.7604], ["H", "2i", 0.0972, 0.7023, 0.8601], ["H", "2i", 0.1252, 0.3269, 0.9071], ["H", "2i", 0.1927, 0.7255, 0.4373], ["H", "2i", 0.1691, 0.9437, 0.9641], ["H", "2i", 0.2136, 0.7412, 0.0413], ["H", "2i", 0.2302, 0.6478, 0.628], ["H", "2i", 0.2877, 0.9305, 0.2486], ["H", "2i", 0.3479, 0.101, 0.5322], ["H", "2i", 0.3209, 0.4593, 0.5801], ["H", "2i", 0.3331, 0.528, 0.932], ["H", "2i", 0.3931, 0.8727, 0.9493], ["H", "2i", 0.3984, 0.6028, 0.259], ["H", "2i", 0.4536, 0.2415, 0.7152], ["H", "2i", 0.4557, 0.2743, 0.8643], ["H", "2i", 0.467, 0.6218, 0.5992], ["H", "2i", 0.4857, 0.6382, 0.8249], ["O", "2i", 0.4544, 0.9002, 0.6923], ["N", "2i", 0.3523, 0.5975, 0.8444], ["Cl", "2i", 0.1454, 0.336, 0.4025], ["Cl", "2i", 0.2708, 0.3716, 0.0943]], "relaxed_in": "r²SCAN+rVV10", "before_relaxation": {"source": "a measured one from the Crystallography Open Database", "space_group": "P-1", "cell": {"a": 7.748, "b": 8.112, "c": 11.928, "alpha": 79.74, "beta": 79.73, "gamma": 89}, "sites": [["C", "2i", 0.0265, 0.0347, 0.2528], ["C", "2i", 0.0796, 0.1941, 0.5478], ["C", "2i", 0.0946, 0.8156, 0.402], ["C", "2i", 0.1407, 0.3951, 0.8178], ["C", "2i", 0.1479, 0.9314, 0.3015], ["C", "2i", 0.149, 0.9798, 0.6967], ["C", "2i", 0.2024, 0.0963, 0.5957], ["C", "2i", 0.2378, 0.7393, 0.8524], ["C", "2i", 0.2559, 0.8148, 0.9577], ["C", "2i", 0.288, 0.874, 0.7437], ["C", "2i", 0.3263, 0.4677, 0.7713], ["C", "2i", 0.3432, 0.5494, 0.6445], ["C", "2i", 0.4634, 0.3327, 0.788], ["H", "2i", 0.057, 0.4833, 0.8111], ["H", "2i", 0.0631, 0.1139, 0.1863], ["H", "2i", 0.1171, 0.3125, 0.774], ["H", "2i", 0.1167, 0.7009, 0.8586], ["H", "2i", 0.1319, 0.344, 0.8977], ["H", "2i", 0.1756, 0.7456, 0.4348], ["H", "2i", 0.1793, 0.9087, 0.9619], ["H", "2i", 0.2249, 0.7319, 0.0264], ["H", "2i", 0.2556, 0.6337, 0.6365], ["H", "2i", 0.2655, 0.9398, 0.2668], ["H", "2i", 0.3201, 0.1073, 0.5614], ["H", "2i", 0.3272, 0.4661, 0.5992], ["H", "2i", 0.3652, 0.544, 0.9164], ["H", "2i", 0.375, 0.8514, 0.9511], ["H", "2i", 0.4213, 0.6182, 0.2377], ["H", "2i", 0.4482, 0.2477, 0.7438], ["H", "2i", 0.4498, 0.2833, 0.8685], ["H", "2i", 0.4576, 0.6002, 0.6178], ["H", "2i", 0.4765, 0.6272, 0.8188], ["O", "2i", 0.4407, 0.8932, 0.6982], ["N", "2i", 0.3605, 0.5956, 0.8439], ["Cl", "2i", 0.1455, 0.3314, 0.4179], ["Cl", "2i", 0.2723, 0.3672, 0.0954]]}}, "values": {"formation_energy_eV_per_atom": -0.219, "energy_above_hull_meV_per_atom": 141, "cohesive_energy_eV_per_atom": 4.52, "band_gap_eV": 2.97, "gap_is_direct": true, "least_direct_gap_eV": 2.97, "density_g_per_cm3": 1.37, "volume_Å3_per_atom": 9.32, "magnetic_order": "none", "covalent_groups_of_non_metals_per_formula_unit": {"C13H19ClNO": 1}, "dimensions_of_bonding": 0, "is_polar": false, "nearest_neighbours_Å": {"H–N": 1.04, "C–H": 1.08, "C–O": 1.22, "C–C": 1.38, "C–Cl": 1.73, "H–Cl": 2.05}, "neighbours": {"C1, C3, C5 and C7": "1 H at 1.08 Å and 2 C at 1.38 to 1.40 Å (C–C–C 119 to 120°)", "C2": "2 C at 1.38 and 1.39 Å (121° apart) and 1 Cl at 1.73 Å", "C4, C9, C12 and C13": "3 H at 1.09 Å and 1 C at 1.52 to 1.53 Å", "C6": "3 C (2 at 1.40 and 1 at 1.48 Å)", "C8": "1 H at 1.09 Å, 1 N at 1.49 Å and 2 C at 1.53 Å", "C10": "1 O at 1.22 Å and 2 C at 1.48 and 1.53 Å", "C11": "3 C (2 at 1.52 and 1 at 1.53 Å) and 1 N at 1.52 Å", "H1, H2, H3, H4, H5, H6, H7, H8, H9, H10, H11, H12, H14, H15, H16, H17 and H18": "1 C at 1.08 to 1.09 Å", "H13 and H19": "1 N at 1.04 to 1.05 Å, facing 1 Cl at 2.05 to 2.24 Å (N–H···Cl 141 to 172°)", "O": "1 C at 1.22 Å", "N": "2 H at 1.04 and 1.05 Å (104° apart) and 2 C at 1.49 and 1.52 Å (C–N–C 118°)", "Cl1": "1 C at 1.73 Å", "Cl2": "1 H at 2.05 Å"}, "lowest_mixture_of_other_formulas": [{"formula": "CH4", "space_group": "I-43m", "share_of_atoms": 0.417, "formation_energy_eV_per_atom": -0.258, "structure_is_from": "the Materials Project"}, {"formula": "C", "share_of_atoms": 0.278}, {"formula": "NH4Cl", "space_group": "P-43m", "share_of_atoms": 0.167, "formation_energy_eV_per_atom": -0.706, "structure_is_from": "the Materials Project"}, {"formula": "(H3O)Cl", "space_group": "R3m", "share_of_atoms": 0.139, "formation_energy_eV_per_atom": -0.969, "structure_is_from": "the Materials Project"}], "energy_above_that_mixture_meV_per_atom": 141}, "measured": ["Measured at 298 K: a = 7.748 Å, b = 8.112 Å, c = 11.928 Å, α = 79.74°, β = 79.73° and γ = 89.00° (Vladiskovic and Masciocchi, Crystal Growth & Design, 2014; COD 4511229). The relaxed volume is 7.5% smaller. In the measured cell, the relaxed fractional coordinates put every atom but H within 0.19 Å of its measured place, and every H within 0.39 Å. A measured place of H is often rough, above all where it was found with X-rays, which hardly see H and put it too near the atom that it is bonded to."], "notes_on_the_results": {"notes": ["DFT reaches this structure both by itself and after a learned potential has taken the relaxation's first steps. No distortion of lower symmetry was looked for, except any that an order of spins or orbitals brings, so the crystal may be unstable against one.", "Its volume ends 8% smaller than in the measured structure from which it began. The calculation leaves out thermal and zero-point expansion.", "The strongest bonds, judged by their lengths, form separate C₁₃H₁₉ONCl groups and single Cl atoms, and the shortest contact between those is H–Cl at 2.05 Å. Between atoms other than H it is N–Cl at 3.09 Å.", "No moments survive from a start with parallel spins.", "The band gap is direct, at the zone-boundary point k = (0.5, 0, 0). The valence bands are as high at the zone-boundary point k = (0.5, 0.5, 0.5), to within 0.01 eV. Here k is in the reciprocal axes of the conventional cell."]}, "run_times": {"relaxation_and_ground_state": ["The learned potential PET-MAD, first guess at the structure, which DFT may not use (72 atoms): 58 s on 4 vCPUs (AMD EPYC).", "r²SCAN+rVV10 single point, 2 runs (72 atoms, 18 k-points, spin-polarised): 15 to 18 s each on 16 vCPUs (AMD EPYC).", "r²SCAN+rVV10 relaxation, 4 runs (72 atoms): from 12 s (18 k-points, 2 steps) to 33 s (18 k-points, 13 steps) on 16 vCPUs (AMD EPYC), summing to 77 s.", "r²SCAN+rVV10 single point with band energies, 3 runs (72 atoms, 18 k-points): from 11 s (bands at 15 k-points) to 39 s (bands at 96 k-points) on 16 vCPUs (AMD EPYC), summing to 86 s.", "Together these used 56 vCPU-minutes."]}}